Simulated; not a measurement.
{"formula": "MgScGaS4", "space_group": "Pnma", "property": "band gap under pressure", "method": {"name": "r²SCAN, from cells of slightly less and more volume with the shape and atoms relaxed, at 0 K", "program": "dft", "known_error": "In our tests of r²SCAN on nine mostly stiff crystals without moments, the gap's dE/d ln V was on average 1.0 eV from the measured one and its dE/dP 7 meV per GPa, though a soft crystal's error per GPa can be many times that."}, "notes": ["The remaining notes are on the crystal's structure and ground state.", "The gap in r²SCAN is typically 20 to 30% too narrow, by our tests."], "values": {"gap_slope_with_pressure_meV_per_GPa": -28.6, "gap_slope_with_log_volume_eV": 1.82, "least_direct_gap_slope_with_log_volume_eV": 1.63, "hydrostatic_bulk_modulus_GPa": 63.9}, "structure": {"cell": {"a": 12.864, "b": 7.454, "c": 6.085}, "sites": [["Mg", "4c", 0.234, 0.25, 0.4941], ["Sc", "4a", 0, 0, 0], ["Ga", "4c", 0.4098, 0.25, 0.9093], ["S", "4c", 0.0731, 0.25, 0.7494], ["S", "4c", 0.4095, 0.25, 0.2781], ["S", "8d", 0.1657, 0.5101, 0.2437]], "relaxed_in": "r²SCAN", "starting_structure": "a calculated one from the Open Quantum Materials Database"}, "ground_state": {"method": "r²SCAN", "program": "dft", "energy_above_hull_meV_per_atom": 0, "band_gap_eV": 2.15, "magnetic_order": "none"}, "notes_on_the_results": {"notes": ["With 2% less and more volume (steps of 0.02 in ln V), and the shape and atoms relaxed, the pressure changes by +1.34 and −1.22 GPa, which is a bulk modulus of 63.9 GPa. Each 1% of volume changes a by 0.41%, b by 0.37% and c by 0.22%.", "The r²SCAN gap changes by −38 meV when squeezed and by +35 meV when stretched, so dE/d ln V is 1.82 eV and dE/dP is −28.6 meV per GPa.", "The least direct gap changes by −34 meV when squeezed and by +31 meV when stretched, so its dE/d ln V is 1.63 eV and its dE/dP is −25.5 meV per GPa."]}, "run_times": {"this_property": ["r²SCAN relaxation in a fixed cell, 6 runs (28 atoms, 90 k-points): from 20 s (2 steps) to 41 s (5 steps) on 16 vCPUs (AMD EPYC), summing to 2.9 min.", "r²SCAN single point with band energies, 3 runs (28 atoms, 18 k-points, bands at 35 k-points): 16 to 20 s each on 16 vCPUs (AMD EPYC), summing to 53 s.", "Together these used 60 vCPU-minutes."]}}